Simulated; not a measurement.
{"formula": "ReIr2", "space_group": "Cmcm", "property": "plasma frequency and Fermi velocity", "method": {"name": "r²SCAN", "program": "The DFT code and BoltzTraP2 26.3.1", "known_error": "In our tests on 28 metals, its plasma frequencies missed the measured ones by 13% in the median and were mostly too high, most of all in the magnets Fe and FeSn, at 1.7 and 2.6 times the measured."}, "notes": ["BoltzTraP2 interpolated the bands from 1065 irreducible k-points. The sums over the Fermi surface are at 300 K, without spin–orbit coupling. The plasma frequency is Drude's, unscreened. All electrons are taken to have one mean free path λ, which isn't calculated. Correlations that make electrons heavier are left out."], "structure": {"cell": {"a": 2.735, "b": 14.323, "c": 4.366}, "sites": [["Re", "4c", 0, 0.1124, 0.25], ["Ir", "4c", 0, 0.4459, 0.25], ["Ir", "4c", 0, 0.7758, 0.25]], "relaxed_in": "r²SCAN", "starting_structure": "a calculated one from the Alexandria database"}, "values": {"plasma_frequency_eV": 5.93, "rms_fermi_velocity_1e5_m_per_s": 6.15, "resistivity_times_mean_free_path_1e-16_ohm_m2": 9.17, "lowest_plasma_frequency_eV": 3.97, "highest_plasma_frequency_eV": 7.53, "resistivity_times_mean_free_path_along_best_axis_1e-16_ohm_m2": 6.12, "resistivity_times_mean_free_path_along_worst_axis_1e-16_ohm_m2": 21.4}, "ground_state": {"method": "r²SCAN", "program": "dft", "energy_above_hull_meV_per_atom": 0, "magnetic_order": "none"}, "notes_on_the_results": {"notes": ["The plasma frequency is 7.53 eV along a, 5.74 along c and 3.97 along b, with a root mean square of 5.93. On their own k-mesh, these sums have 0.51 states per eV and atom at the Fermi level.", "The resistivity times λ is 6.12 × 10⁻¹⁶ Ω m² along a, 8.53 along c and 21.4 along b, with a harmonic mean of 9.17."]}, "run_times": {"this_property": ["r²SCAN single point with band energies, 3 runs (6 atoms, 560 k-points): from 22 s (bands at 170 k-points) to 31 s (bands at 320 k-points) on 4 vCPUs (Intel Xeon), summing to 76 s.", "r²SCAN single point with band energies, 2 runs (6 atoms, 560 k-points): 8 s (bands at 1,065 k-points) and 9 s (bands at 399 k-points) on 16 vCPUs (Intel Xeon).", "BoltzTraP2, band interpolation and Boltzmann transport, 3 runs (6 atoms, 7 bands): from 6 s (170 irreducible k-points) to 14 s (1,065 irreducible k-points) on 4 vCPUs (AMD EPYC), summing to 30 s.", "Together these used 12 vCPU-minutes."]}}